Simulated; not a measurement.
{"compound": "Mo(iPr-amd)(C5Me5)(CO)2", "formula": "C20H32MoN2O2", "g_per_mol": 428.4, "ligands_with_charges_guessed_from_their_bond_lengths": {"iPr-amd": "CC(C)N=C(C)[N-]C(C)C, bound by 2 N", "C5Me5": "Cc1c(C)c(C)[c-](C)c1C, bound by 5 C", "CO": "[C-]#[O+], bound by 1 C"}, "crystal": "The start is a measured structure (at 150 K, Philip P. Fontaine et al., 2010, doi:10.1021/ja100469f; COD 4102989). As it's used here, it's in Pnma and is made of molecules, with 4 C20H32MoN2O2 in a primitive cell.", "method": "Plane-wave PAW DFT in VASP 6.6.1, at 520 eV, without spin–orbit coupling. rev-vdW-DF2 relaxed the crystal, with its cell and in its starting symmetry unless a mode at Γ proved clearly unstable, and the free molecule. r²SCAN-D4, r²SCAN+rVV10 and, in all but the dearest crystals, PBE0-D4 are single points on those structures. The compound is taken to stay this crystal and to evaporate whole: melting, other crystal forms, the loss of a ligand and decomposition weren't calculated, so a value doesn't show that it can be sublimed. Each molecule is in a cube that keeps it over 9 Å from its images, with a dipole correction. The crystal's k-mesh is 2×2×1 for its energies, in a primitive cell of 8.9×14.0×16.4 Å, and repeats over at least 10.5 Å for its relaxation. PBE0's exact exchange is cut off at 7 Å in both phases. No larger or smaller molecule was tried in the vapour. Its vibrations weren't calculated, so it has no vapour pressure, and the crystal's stability is untested.", "known_errors": ["In a check against measurements, rev-vdW-DF2 met our marks for enthalpies and temperatures, but missed our mark for changes between like compounds. They're mostly halides, carbonyls, cyclopentadienyls and β-diketonates, with no amide or alkoxide. Some vibrations, single points and gases' shapes were redone after its first scores.", "On 69 measured crystals the enthalpy's mean error was 13% in rev-vdW-DF2, 13% in r²SCAN-D4, 19% in r²SCAN+rVV10 and 11% in PBE0-D4, with biases of +8%, +3%, +17% and +3%. Part of that is the measurements', as two of one compound differ by 13% on average, in the 39 that have several. In rev-vdW-DF2 the change between 92 like pairs was off by 14 kJ/mol (81% of its mean size), with the right sign in 40 of the 53 changes of 10 kJ/mol or more.", "On 29, the kelvins at which a measured pressure is reached were off by 8%, 12%, 8% and 12%, in that order of methods, and the pressures by a mean 1.0, 1.6, 1.0 and 1.7 powers of ten. For the 16 metal-organics, hypothetical packings included, log10 of the calculated pressure over the measured one averaged +1.2, +1.9, +0.1 and +2.4, and 9 M(acac)3's entropies of sublimation were 12 to 20% too high, which r²SCAN+rVV10's high enthalpies offset.", "Hypothetical packings were off by 24% in 25 enthalpies and 15% in 6 temperatures, in rev-vdW-DF2. The worst temperature, ZrBr4's, was off by -44%.", "A second DFT program, our DFT code, repeated 44 early crystals' static energies on the same structures. It differed by a mean 1.5% in r²SCAN+rVV10, but was always lower in rev-vdW-DF2: by 4 to 7% for compounds with carbon, and by up to 18% for halides.", "In small crystals, 680 eV (six tested) or finer grids (five) moved the static energies by 0.6% at most. Another 3 Å on the least vacuum and the mesh's least repeat (eleven) moved them by up to 0.3%, or 2% in SbI3. A larger cell for the vibrations moved six crystals' entropies by up to 1.6%, and their lowest optical modes by up to 7%, but in 39 whose first cell had forces of over 0.04 eV/Å it moved the entropy by up to 6%, and in 17 of those a low mode by 10 to 58%. ", "For a random 30 early molecules of over 35 atoms, a longer search of the gas's shapes, from another seed, gained at most 0.6 kJ/mol (0.3% of the static energy). "], "spin": {"net_unpaired_electrons": "0", "about": "The lowest that was found in r²SCAN, for the molecule in its starting shape. It's held in both phases, with the crystal's molecules parallel.", "others_in_kJ_per_mol_above_it": {"2": 183}}, "sublimation": [{"change": "Mo(iPr-amd)(C5Me5)(CO)2, crystal → Mo(iPr-amd)(C5Me5)(CO)2, gas", "static_energy_kJ_per_mol": {"rev-vdW-DF2": 129.4, "r²SCAN-D4": 113.5, "r²SCAN+rVV10": 133.0, "PBE0-D4": 107.2, "range": "25.8 kJ/mol, 21% of their mean size"}, "enthalpy_at_298_K_kJ_per_mol_guessed_as_2RT_less": {"rev-vdW-DF2": 124.5, "r²SCAN-D4": 108.6, "r²SCAN+rVV10": 128.1, "PBE0-D4": 102.2, "range": "25.9 kJ/mol, 22% of their mean size"}}], "parts_of_the_first_static_energy_kJ_per_mol": {"parting_the_rigid_molecules_in_rev-vdW-DF2": 132.6, "their_relaxing_in_the_gas_in_rev-vdW-DF2": -3.2, "the_D4_term_of_r²SCAN-D4": 75.7, "the_D4_term_of_PBE0-D4": 116.6}, "in_rev-vdW-DF2": {"mean_bonds_Å": {"measured": {"Mo–C": 2.242, "Mo–N": 2.193}, "relaxed_crystal": {"Mo–C": 2.247, "Mo–N": 2.191}, "gas": {"Mo–C": 2.248, "Mo–N": 2.187}}, "crystal": {"density_g_per_cm3": 1.39, "short_contacts_between_molecules_Å": {"O···H": 2.48, "C···H": 2.79, "C···C": 3.42}, "space_group": "Pnma", "hall_symbol": "-P 2ac 2n", "cell_Å_and_degrees": [8.892, 16.409, 14.03, 90.0, 90.0, 90.0], "fractional_sites": "Mo 0.7827 0.7500 0.5218; O 0.0436 0.8617 0.5923; N 0.7754 0.8169 0.3867; C 0.9460 0.8208 0.5603; C 0.9852 0.9082 0.3383; C 0.7507 0.9641 0.4149; C 0.8129 0.7500 0.2271; C 0.7862 0.7500 0.7612; C 0.6446 0.9067 0.6634; C 0.4262 0.8452 0.4940; C 0.8146 0.8978 0.3505; C 0.7863 0.7500 0.3327; C 0.6896 0.7500 0.6738; C 0.6275 0.8210 0.6280; C 0.5255 0.7934 0.5552; H 0.0431 0.9009 0.4072; H 0.0113 0.9695 0.3105; H 0.0306 0.8630 0.2879; H 0.6281 0.9574 0.4219; H 0.7757 0.0247 0.3855; H 0.8016 0.9607 0.4865; H 0.9345 0.7500 0.2110; H 0.7639 0.8042 0.1933; H 0.7162 0.7500 0.8261; H 0.8593 0.8041 0.7640; H 0.6214 0.9520 0.6075; H 0.7587 0.9183 0.6908; H 0.5658 0.9177 0.7230; H 0.4599 0.8426 0.4185; H 0.4291 0.9092 0.5166; H 0.3083 0.8245 0.4991; H 0.7620 0.9053 0.2794"}, "gas": {"Mo(iPr-amd)(C5Me5)(CO)2": {"search": "The learned potential OrbMol-v2 relaxed 40 shaken starts, with any groups turned, and no other isomer tried. DFT relaxed the shape that it has in the crystal's start, and the potential's lowest. They ended within 0.3 kJ/mol.", "ligand_atoms_at_bonding_distance": "Mo has 7 C and 2 N", "dipole_D": 5.58, "structure_Å": "Mo 0.258 -0.025 -0.222; O 3.006 1.459 -0.180; O 0.570 1.357 -3.005; N -0.273 0.975 1.649; N -1.705 0.915 -0.011; C 1.945 0.943 -0.160; C 0.411 0.879 -1.938; C 0.904 2.996 2.466; C 1.533 0.711 3.303; C -2.410 2.859 -1.377; C -3.064 0.520 -2.027; C -2.403 2.279 1.991; C -2.313 -2.455 0.041; C -0.668 -2.215 -2.745; C -0.295 -2.371 2.381; C 2.408 -1.909 -2.008; C 2.693 -2.075 1.153; C 0.390 1.588 2.798; C -2.765 1.456 -0.860; C -1.467 1.391 1.216; C -0.850 -2.197 -0.130; C -0.125 -2.035 -1.360; C 0.080 -2.159 0.949; C 1.272 -1.905 -1.029; C 1.398 -1.972 0.406; H 0.092 3.650 2.113; H 1.668 2.947 1.676; H 1.355 3.462 3.356; H 1.168 -0.280 3.606; H 2.014 1.182 4.174; H 2.294 0.583 2.519; H -1.515 2.815 -2.015; H -3.240 3.271 -1.972; H -2.205 3.554 -0.550; H -3.382 -0.469 -1.670; H -2.172 0.398 -2.659; H -3.870 0.937 -2.649; H -2.212 3.345 1.787; H -2.285 2.122 3.071; H -3.448 2.074 1.722; H -2.475 -3.417 0.558; H -2.832 -2.507 -0.925; H -2.796 -1.670 0.646; H -0.136 -1.590 -3.476; H -1.734 -1.960 -2.805; H -0.557 -3.267 -3.065; H 0.585 -2.365 3.037; H -0.992 -1.595 2.738; H -0.796 -3.347 2.505; H 2.127 -1.424 -2.954; H 2.720 -2.943 -2.240; H 3.284 -1.376 -1.612; H 3.472 -1.440 0.707; H 2.586 -1.780 2.205; H 3.063 -3.116 1.133; H -0.348 1.675 3.621; H -3.690 1.536 -0.254"}}}, "run_times": ["r²SCAN single point on a molecule, to choose its spin, in VASP, 2 runs (57 atoms): 130 to 173 s each on 16 vCPUs (AMD EPYC).", "rev-vdW-DF2 relaxation of a crystal and its cell in VASP (228 atoms): 1,988 s on 32 vCPUs (Intel Xeon).", "single points on a crystal, up to r²SCAN+rVV10, in VASP (228 atoms): 807 s on 32 vCPUs (AMD EPYC).", "single points on a crystal, up to PBE0, in VASP (228 atoms): 5,017 s on 32 vCPUs (AMD EPYC).", "rev-vdW-DF2 single point on a molecule in its crystal's shape, in VASP (57 atoms): 121 s on 16 vCPUs (AMD EPYC).", "a search of a molecule's shapes, with the learned potential OrbMol-v2 (57 atoms): 372 s on 8 vCPUs (AMD EPYC).", "rev-vdW-DF2 relaxation of a molecule in VASP, 2 runs (57 atoms): 2,054 to 2,896 s each on 16 vCPUs (AMD EPYC).", "single points on a molecule, up to r²SCAN+rVV10, in VASP (57 atoms): 387 s on 16 vCPUs (Intel Xeon).", "single points on a molecule, up to PBE0, in VASP (57 atoms): 285 s on 16 vCPUs (Intel Xeon)."]}